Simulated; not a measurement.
{"step": "SiHI* → SiI* + H*", "face": "NbSi₂(10-12)", "about": "Part of a network of reactions for the thermal atomic layer deposition of NbSi2 on itself. The slab was cut from the crystal at rev-vdW-DF2's lattice (a = 4.810, c = 6.607 Å), and is 7.6 Å thick, with its lowest 52% of atoms held and Si outermost. In rev-vdW-DF2 it had the lowest surface energy, by only 1 to 3%, of 24 endings of 6 low-index faces that aren't polar, each in its smallest cell, at chemical potentials midway between those of the film's equilibria with its two neighbouring solids. In rev-vdW-DF2's tests of this slab with Cl, CO and an adatom, a finer k-mesh than the energies' moved an energy of adsorption by up to 0.006 eV (0.5%), a wider cell (where the site was the same) by 0.01 eV (1.0%), and more held layers by 0.03 eV (2.5%), where the percentages are of those energies' mean size.", "method": "Plane-wave PAW DFT in our DFT code. rev-vdW-DF2 made the structures and vibrations, from starts that learned potentials proposed, and r²SCAN+rVV10, optB88-vdW and RPBE are single points on those structures. optB88-vdW is close kin to rev-vdW-DF2, so their agreement shows little, and RPBE has no dispersion, so it binds large fragments too weakly. A star marks what is adsorbed. Each fragment is alone in its cell on a clean face, where a film that grows is crowded and rough. Energies are electronic, with no zero-point energy unless they say so. The slab is Nb27Si60, with its lowest 45 atoms held, in a cell of 1.53 nm² by 25 Å, with a dipole correction. Its k-mesh is 2×2 shifted for structures and 3×3 shifted for energies, which are extrapolated from a Gaussian smearing of 0.2 eV. Each energy had a search for lower electronic states. rev-vdW-DF2's also tested for a magnet, and the other methods have spin only where it found one. Wavenumbers are with the slab held still, so by the reduced mass the stretch of a bond to one of its atoms is too low, by up to about half where that atom is much the lighter. Reactants and products are each at their lowest found, and apart, from runs that aren't among those timed here. Atoms count as bonded within 1.22 times the sum of their covalent radii plus 0.1 Å, and hollows of different stacking aren't told apart.", "search": "The learned potential PET-MAD began 18 scans and 40 guesses with the bonds half made, and refined the lowest, which it also tried at 24 other places. Another learned potential climbed from 32 copies of the lowest tops. DFT tried 3 of the lowest paths, and a lower one may exist. Moves between sites and conformers are taken to be faster than the step. One calculator jumped between all these structures, which is the likely cause of any warning on its trajectory's energy.", "known_errors": ["Against 15 barriers of small molecules on Ru, Rh, Ir and NiAl, derived from measurements (three are those of functionals that match molecular beams, one of them RPBE), the mean absolute error was 0.41 eV (46% of the mean size) in rev-vdW-DF2, 0.50 (55%) in r²SCAN+rVV10, 0.35 (39%) in optB88-vdW and 0.16 (18%) in RPBE. On average rev-vdW-DF2 put the 7 from the gas 0.56 eV (77%) too low, the 5 splittings on the surface 0.29 eV (31%) too low and the 3 recombinations 0.28 eV (22%) too high. In rev-vdW-DF2, 29 differences between them of over 0.2 eV (0.87 on average) were 58% off, and 86% had the right sign. So rev-vdW-DF2 missed our pass mark (0.2 eV and 25%, with differences under 50% off and 85% right in sign). RPBE met it. Trends between faces are barely tested. No measured case had a halogen, a precursor or a large ligand, or was on Mo or a silicide.", "A random 162 steps were searched again on PET-MAD alone, about three times as hard and from another seed. In rev-vdW-DF2 its top was over 0.1 eV lower (about 14% of a typical barrier) in 24, and that much higher in 11. Only 10 of the lower ones were converged saddles that lead to the products, and those were at most 0.5 eV lower.", "As a test of the program alone, VASP made r²SCAN+rVV10 single points on the same structures for 1099 steps of smaller fragments without spin. Its barriers differed from our DFT code's by a mean 0.004 eV (0.6% of their mean size), and by at most 0.03."], "outcome": "The top is a saddle that was converged on DFT's forces, with a negative curvature along its mode. DFT relaxations from its two sides gave the structures before and after it. Those could stop at 0.05 eV/Å, so either may be a shelf and no true minimum.", "top_above_the_reactants_eV": {"rev-vdW-DF2": 0.02, "r²SCAN+rVV10": 0.03, "optB88-vdW": 0.04, "RPBE": 0.02, "range": "0.02 eV, of values near zero (0.02 eV without RPBE)"}, "reaction_energy_eV": {"rev-vdW-DF2": -0.45, "r²SCAN+rVV10": -0.53, "optB88-vdW": -0.45, "RPBE": -0.45, "range": "0.08 eV, 17% of their mean size (0.08 eV without RPBE)", "signs": "agree"}, "rates": {"about": "By transition-state theory, at kT/h over the highest in free energy of the top and the two sides, with no tunnelling, diffusion or count of equivalent paths. Where two fragments meet, a constant is per site, and is to be multiplied by both coverages. The adsorbate's atoms vibrate harmonically on a rigid slab, with imaginary modes and those under 50 cm⁻¹ raised to that, which understates the entropy of what is loosely bound.", "°C": [200, 300, 400], "forward": {"rev-vdW-DF2_zero_point_change_to_the_top_eV": -0.05, "rev-vdW-DF2_prefactor_over_the_top_at_300_°C_per_s": "9.2e+12", "log10_rate_constant_per_s": {"rev-vdW-DF2": [13.0, 13.1, 13.1], "r²SCAN+rVV10": [13.0, 13.1, 13.1], "optB88-vdW": [13.0, 13.0, 13.1], "RPBE": [13.0, 13.1, 13.1], "range": [0.0, 0.1, 0.0], "range_without_RPBE": [0.0, 0.1, 0.0]}}, "backward": {"rev-vdW-DF2_zero_point_change_to_the_top_eV": -0.05, "rev-vdW-DF2_prefactor_over_the_top_at_300_°C_per_s": "1.1e+13", "log10_rate_constant_per_s": {"rev-vdW-DF2": [8.3, 9.3, 9.9], "r²SCAN+rVV10": [7.5, 8.6, 9.3], "optB88-vdW": [8.3, 9.2, 9.8], "RPBE": [8.4, 9.3, 10.0], "range": [0.9, 0.7, 0.7], "range_without_RPBE": [0.8, 0.7, 0.6]}}}, "in_rev-vdW-DF2": {"apart": {"SiHI*": "Si to 2 Nb and 2 Si; H to 1 Nb", "H*": "H to 1 Nb and 1 Si", "SiI*": "Si to 2 Nb and 2 Si"}, "along_the_path": {"before": {"eV_against_the_top_on_the_structures_mesh": -0.02, "parting_Si1–H2_Å": 1.75, "bonded": "Si to 2 Nb and 2 Si; H to 1 Nb"}, "top": {"eV_against_the_top_on_the_structures_mesh": 0.0, "parting_Si1–H2_Å": 1.94, "bonded": "Si to 2 Nb and 2 Si; H to 1 Nb"}, "after": {"eV_against_the_top_on_the_structures_mesh": -0.22, "parting_Si1–H2_Å": 2.78, "bonded": "Si to 2 Nb and 2 Si; H to 1 Nb and 1 Si"}}, "at_the_top": {"bonds_to_the_slab_Å": {"Si1–Si(s)": [2.5, 2.55], "Si1–Nb(s)": [2.56, 2.64], "H2–Nb(s)": [1.9]}, "own_bonds_Å": {"Si1–I3": 2.47}, "bader_charge_e": -0.47, "bader_charges_e": {"Si1": 0.39, "H2": -0.41, "I3": -0.45}, "work_function_eV": {"clean": 4.98, "with_it": 4.99}, "d_band_centre_of_the_bonded_atoms_when_clean_eV": 0.6, "largest_move_of_a_slab_atom_Å": 0.11, "wavenumbers_cm-1": "401i 27 34 103 147 257 411 671 1405", "structure_Å": "Si1 0.00 0.00 0.44; H2 0.63 -1.83 0.60; I3 -0.49 0.13 2.86; Nb(s) -1.71 -0.35 -1.54; Nb(s) 1.30 -1.53 -1.15; Si(s) -0.84 2.15 -0.64; Si(s) 2.15 0.98 -0.39"}}, "doubts": ["Some of these results are doubtful; see the notes after them."], "notes_on_the_results": {"doubts": ["SiI* has a pose 0.26 eV lower in rev-vdW-DF2 that counts as broken, though its Si–I distance is only 3.29 Å, so its energy depends on where a bond is taken to end."]}, "run_times": ["a search for a fragment's poses with the learned potential PET-MAD (90 atoms): 124 s on 16 vCPUs (AMD EPYC).", "a search for a step's saddles with the learned potential PET-MAD (90 atoms): 319 s on 16 vCPUs (AMD EPYC).", "rev-vdW-DF2 search for a saddle and its ends in our DFT code, with the learned potential PET-MAD choosing the steps, 2 runs (90 atoms): 1,065 to 1,574 s each on 16 vCPUs (Intel Xeon).", "rev-vdW-DF2 relaxation of a slab in our DFT code (87 atoms): 33 s on 16 vCPUs (AMD EPYC).", "rev-vdW-DF2 single point on a slab in our DFT code, with a search for lower electronic states, 3 runs (87 to 90 atoms): 16 to 301 s each on 16 vCPUs (AMD EPYC, Intel Xeon).", "r²SCAN+rVV10 single point on a slab in our DFT code, with a search for lower electronic states, 2 runs (87 to 90 atoms): 89 to 102 s each on 16 vCPUs (AMD EPYC).", "optB88-vdW single point on a slab in our DFT code, with a search for lower electronic states, 2 runs (87 to 90 atoms): 39 to 48 s each on 16 vCPUs (AMD EPYC).", "RPBE single point on a slab in our DFT code, with a search for lower electronic states, 2 runs (87 to 90 atoms): 24 to 36 s each on 16 vCPUs (AMD EPYC).", "searches for saddles and their ends with a learned potential, and not DFT (90 atoms): 12 s on one shared H100.", "rev-vdW-DF2 force constants of an adsorbate by finite differences in our DFT code (90 atoms): 473 s on 16 vCPUs (Intel Xeon)."]}